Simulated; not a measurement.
{"formula": "TiSi2O6", "space_group": "C2/c", "property": "point defect", "of": {"defect": "Nb on Ti's site"}, "method": {"name": "r²SCAN supercell at one k-point, searched from several starting structures in PBEsol, relaxed in VASP, given its energies by single points in our DFT code, corrected for its size, and set against HSE06's band edges", "program": "VASP 6.6.1 for the supercells' structures, with our DFT code for their energies, our DFT code for the band edges and the permittivity, our DFT code for the search for higher spins, and pydefect 0.10.1 for the correction", "known_error": "Twenty donors' levels were 0.15 eV from measured ones on average, but the seven deeper than 0.1 eV were 0.4 off and the worst 1.4; formation energies were 0.5 eV off for Schottky and Frenkel pairs, nearly all in halides, and a like calculation of neutral oxygen vacancies was 0.8 eV off. All those tests but the oxygen vacancies' had VASP's energies for the supercells, and not our DFT code's. For those energies the cells weren't relaxed again in our DFT code, which would usually change the energies only slightly. A capture's relaxation and emission peak are more sensitive to that."}, "notes": ["Charges from +1 to −1 were calculated, in a supercell of 72 atoms whose images lie 9.6 Å apart. There, at one mean-value k-point, away from Γ, VASP relaxed eleven defect structures with PBEsol, and then, with r²SCAN, the best at each charge that the defect held. A relaxation stops, often at its first step in the second functional, once it is predicted to gain under 4 meV more in the first or 8 meV in the second, and that gain is counted. One that runs out of steps may have up to 50 meV left. The size correction (after Kumagai and Oba) uses a static permittivity of 7.9 to 10.0 by axis.", "Where Nb has a partly filled d or f shell, its levels are less sure, since r²SCAN misplaces such a shell.", "The remaining notes are on the crystal's structure and ground state.", "In a wide-gap oxide of Ti, V, Nb, Ta, Mo or W, the gap in r²SCAN is typically 0 to 15% below the measured edge of absorption, by our tests."], "caution": "Some of these results are doubtful; see the notes after them.", "structure": {"cell": {"a": 9.615, "b": 8.729, "c": 5.312, "beta": 109.93}, "sites": [["Ti", "4e", 0, 0.1083, 0.25], ["Si", "8f", 0.2017, 0.4164, 0.2499], ["O", "8f", 0.1166, 0.0697, 0.6332], ["O", "8f", 0.1397, 0.2422, 0.2226], ["O", "8f", 0.1419, 0.4931, 0.9574]], "relaxed_in": "r²SCAN", "starting_structure": "a calculated one from the Materials Project"}, "values": {"host_band_gap_eV": 5.21, "stable_charges": null, "transition_levels": [{"charges": "+1/0", "above_valence_band_eV": 4.39, "below_conduction_band_eV": 0.83}, {"charges": "0/-1", "above_valence_band_eV": null, "below_conduction_band_eV": null}], "formation_energy_with_fermi_level_at_valence_band_top_eV": {"+1": -3.48, "0": 0.91, "-1": null}, "formation_energy_with_fermi_level_in_mid_gap_eV": -0.88, "growth_for_these_energies": {"favours_the_defect": "most", "chemical_potentials_from_elements_at_0_K_eV": {"Nb": -2.4, "Ti": -3.81}, "in_equilibrium_with": ["the phases into which the crystal would decompose, in its place", "solid TiO₂ from the Materials Project", "solid Ti₁₅NbO₃₂ from the Materials Project"]}, "unpaired_electrons": {"+1": 0, "0": 1, "-1": null}, "capture_of_a_carrier": {"charge_before": 0, "captures": "hole", "zero_phonon_line_eV": 4.39, "relaxation_energy_eV": 0.96, "mean_phonon_energy_meV": 91, "huang_rhys_factor": 10.6, "classical_barrier_to_nonradiative_capture_eV": 3.05, "emission_peak_if_radiative_eV": 3.43, "emission_width_at_300_K_eV": 0.72}}, "ground_state": {"method": "r²SCAN", "program": "our DFT code", "energy_above_hull_meV_per_atom": 24, "magnetic_order": "none"}, "notes_on_the_results": {"notes": ["Aligned by the mean electrostatic potential, HSE06's valence-band top lies 0.80 eV below r²SCAN's, and its conduction-band bottom 0.57 eV above r²SCAN's, whose gap is 3.85 eV with the supercell's settings. Unless it is said below, a deep level stays put while those edges move, so its depth changes by that edge's shift.", "The formation energies and levels are from single points in our DFT code with r²SCAN, at the same k-point, on the structures that VASP relaxed: the perfect cell's and the defect's at charges of +1, 0 and −1. The elements' energies are our DFT code's too, as the chemical potentials are. The structures, the spins, the orbitals that decide which states count and the relaxation that follows a capture are VASP's. So are r²SCAN's own gap and band edges above, and the energy by which the perfect crystal traps a carrier, which therefore compares only roughly with the energies here.", "At a charge of +1, it has 6 O at 1.89 to 2.12 Å, where Ti had 6 O at 1.82 to 2.13 Å. At a charge of 0, with one unpaired electron and 63% of the atoms' spin on one Nb, it has 6 O at 1.91 to 2.14 Å, where Ti had 6 O at 1.82 to 2.13 Å. At a charge of −1, it has 6 O at 1.93 to 2.19 Å, where Ti had 6 O at 1.82 to 2.13 Å.", "These energies put the crystal 24 meV per atom above its competing phases of other formulas, which is within the functional's error, so it is taken as level with them, which narrows the chemical potentials' range or fixes them.", "Where a closed shell's last filled and first empty orbitals lay close in energy and were at least partly localised, our DFT code relaxed it in r²SCAN both without spin and as a triplet. For the charge of −1, where they lay 0.18 eV apart, the triplet lies 0.17 eV higher than the closed shell once the spread carriers have moved with the band edges (0.39 eV lower before). So the spin at −1 is unsure in r²SCAN. No state with opposed spins and no net moment was sought.", "For the charge of −1 the higher spin is passed over only for how its spread carriers are counted. With the true, wider gap the defect might hold them otherwise than in r²SCAN, and that spin might then be the lower. So the energy at a charge of −1 turns on that, and isn't settled. That leaves the list of stable charges and the level (0/−1) unsettled.", "At a charge of 0 the defect can capture a hole from the valence-band top, which frees 4.39 eV. The atoms then move, by 1.9 amu^½ Å in mass-weighted distance, and give 0.96 eV to phonons, so the emission peaks at 3.43 eV. Of that relaxation, 0.37 eV is the correction for the cell's size, mostly for the ions' polarisation beyond it. The motion and its forces are only those within the cell. By the forces that set off that motion, the phonons' mean energy is 91 meV, and so the Huang–Rhys factor is 11. That makes the band 0.69 eV wide at half its height in the cold, and 0.72 eV at 300 K. The two states' parabolas cross 3.1 eV up, which is the classical barrier to capture without light. Any error in HSE06's gap passes into these energies. Stiff modes rule the phonons' mean energy, so the Huang–Rhys factor is a lower bound. This isn't the light of a transition within Nb's own d or f shells, which wasn't calculated. The hole is taken from its band's edge, though by this method it first traps itself in this crystal, by 0.72 eV, which would lower the zero-phonon line by as much. In our tests in GaN, this method's emission peaks were 0.15 to 0.9 eV too low.", "These numbers aren't settled, and are only for information. The charges that came out stable are +1, 0 and −1. With the Fermi level at the valence-band top, the formation energy came out at 6.00 eV at a charge of −1. Counted from the valence-band top, the runs put the level (0/−1) at 5.09 eV.", "O₂ is taken as no richer than at 1000 K and 1 bar, and all else is at 0 K. With the Fermi level less than 3.48 eV above the valence-band top its energy is below zero, so it would form until it had pushed the Fermi level back.", "By this method, the last electron at a charge of −1 is bound hardly more deeply, if at all, than one that traps itself in the perfect crystal, which gains 0.75 eV with its self-interaction avoided. So it may belong or pass to the host, and that charge may not be stable. Each charge's spin was chosen at a k-point that splits degenerate levels, and in PBEsol unless another came close there or a triplet was run as above, so a higher one may be the true one. Only the nearest neighbours are listed, so longer bonds may be left out. In such a compound of Ti, HSE06's gap may be too wide as well as too narrow, and the levels' depths err with it. The edges' error also passes into the formation energies of charged states, and of those with a shallow or localised carrier."]}, "run_times": {"this_property": ["Our DFT code, r²SCAN single point (18 atoms, 48 k-points): 3 s on 16 vCPUs (AMD EPYC).", "Our DFT code, HSE06 single point with band energies (18 atoms, 30 k-points, bands at 3 k-points): 72 s on 16 vCPUs (Intel Xeon).", "Our DFT code, r²SCAN single point with band energies (18 atoms, 96 k-points, bands at 4 k-points): 2 s on one H100 GPU.", "Our DFT code, r²SCAN DFPT Γ-point phonons, permittivity and Born charges with their ground state (18 atoms, 48 k-points, further k-points of its own for the field's response): 4 s on one H100 GPU.", "pydefect, finite-size charge corrections, 13 runs: 2 to 3 s each on 4 vCPUs (AMD EPYC), summing to 36 s.", "Our DFT code, r²SCAN relaxation of a supercell's atoms, to compare its spins, 2 runs (72 atoms, 1 k-point): 62 s (3 steps) and 15 min (spin-polarised, 9 steps) on 4 vCPUs (Intel Xeon).", "Our DFT code, r²SCAN single point, 4 runs (72 atoms, 1 k-point): from 9 s to 57 s (spin-polarised) on 4 vCPUs (Intel Xeon), summing to 1.7 min.", "Its runs, timed or not, include those on the perfect crystal, and any on an element, but not those behind its hull of competing phases."]}}